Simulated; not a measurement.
{"formula": "La2CuAl", "space_group": "Imm2", "property": "optical response and colour of a metal", "method": {"name": "r²SCAN", "program": "dft", "known_error": "In our tests on 21 metals, its reflectance near 633 nm missed the measured one by 4 percentage points in the median, but by 19 to 28 in copper, TiN and AuAl₂, and in an earlier test by 38 in VN."}, "notes": ["The spectrum is that of independent particles, without local fields or spin–orbit coupling. The free electrons' damping isn't calculated, but taken as 0.1 eV. The transitions between bands are smeared by 0.1 eV, and their lifetimes, which would smooth peaks and dips, are left out.", "A reflectance is a flat surface's at normal incidence, and the colour is that of its mirror reflection in daylight. They and ε are means over polarisations. The film is free-standing and has that mean ε, and the sunlight is AM1.5G. The sphere is far smaller than the wavelength, and a value for a range is a mean over photon energy.", "r²SCAN puts the filled d bands of Cu too high, so any transitions from them begin too low, in a true metal by some tenths of an eV. r²SCAN misplaces the f levels of La, so the transitions from or to them are unreliable.", "The lowest plasmon is taken as the first energy at which ε₁ rises through zero with an ε₂ under 2, or under 5 if that zero is sharp. The strongest peak of energy loss can lie far higher. Over 8 eV ε₁ often grazes zero, so the plasmon can be many eV wide, and another zero could have counted. Its energy hasn't been tested against measurement."], "structure": {"cell": {"a": 3.677, "b": 5.066, "c": 10.608}, "sites": [["La", "2a", 0, 0, 0], ["La", "2b", 0, 0.5, 0.1997], ["Cu", "2a", 0, 0, 0.4446], ["Al", "2b", 0, 0.5, 0.7893]], "relaxed_in": "r²SCAN", "starting_structure": "a calculated one from the Alexandria database"}, "values": {"unscreened_plasma_energy_of_free_electrons_eV": 4.03, "least_unscreened_plasma_energy_over_polarisations_eV": 3.54, "polarisation_of_plasmon_and_onset": "along a", "lowest_plasmon_eV": 11.54, "interband_onset_eV": null, "reflectance_percent": {"450 nm": 58, "550 nm": 60, "633 nm": 63, "650 nm": 63}, "permittivity_at_633_nm": {"ε1": -7.1, "ε2": 20}, "interband_ε2": {"0.5 eV": 81, "0.75 eV": 62, "1 eV": 34, "1.25 eV": 27, "1.5 eV": 30, "2 eV": 20, "3 eV": 12, "5 eV": 6.9}, "plasmonic_quality_−ε1/ε2_at_633_nm": 0.35, "colour_CIELAB": {"L*": 82, "a*": 2, "b*": 2, "C*": 3}, "sunlight_absorbed_by_an_opaque_piece_percent": 36, "daylight_through_a_10_nm_film_percent": 24, "width_of_hyperbolic_range_eV": 0.0, "absorption_of_a_small_sphere_in_water_um2_per_um3": {"400 to 700 nm": 16, "700 to 1350 nm": 4.7}, "mean_interband_ε2_from_800_to_2500_nm": 44}, "ground_state": {"method": "r²SCAN", "program": "dft", "energy_above_hull_meV_per_atom": 46, "magnetic_order": "none"}, "notes_on_the_results": {"notes": ["The free electrons' plasma energy is 4.03 eV (4.6 along a, 3.5 along b and 3.9 along c). The plasmon is given for light polarised along a, where the crystal conducts best. With the transitions between bands, the lowest plasmon lies at 11.54 eV, where that polarisation's ε₁ rises through zero and ε₂, with the free electrons' part, is 0.45.", "For light polarised along a, the ε₂ of the transitions between bands is already over 1 at 0.3 eV, the lowest energy that is looked at, so no onset is given. A clear window, in which it stays under 1 just above the plasmon, is looked for only where the plasmon lies under 5 eV.", "At 633 nm, by axis, ε is −10 + 19i along a, 1.4 + 23i along b and −12 + 19i along c. Depending on the polarisation, it reflects 65% along a, 55% along b and 68% along c, a contrast of 13 points.", "The absorption of a small sphere of it in water has no strong, clear peak between 0.5 and 5 eV, but rises to 78 μm² per μm³ by 5 eV. The sphere's plasmon needs ε₁ near −3.5 and a small ε₂.", "From 1.16 eV to 2.05 eV, ε₁ is negative for one polarisation and positive for another. But to count as hyperbolic it has to be larger in size than ε₂ in both, and no such range is 0.05 eV wide. Within that stretch it comes nearest at 1.36 eV, where ε is −5.0 + 24i along a, 4.7 + 25i along b and −9.1 + 38i along c.", "The remaining notes are on the crystal's structure and ground state.", "Another structure of this formula, one from Alexandria in space group P2_1/m, lies 19 meV per atom below the crystal."]}, "run_times": {"this_property": ["r²SCAN single point with independent-particle optics (4 atoms, 576 k-points, 77 bands, k·p interpolation between the k-points): 66 s on 4 vCPUs (Intel Xeon)."]}}